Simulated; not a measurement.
{"formula": "Fe(SO4)F", "space_group": "C2/c", "property": "surface energy and band edges", "of": {"face": "(1 1 0)", "terminations": ["half a plane of Fe, with O at 0.68 Å, half a plane of F at 0.79 Å and O at 1.52 Å beneath it as cut", "half a plane of F, with half a plane of Fe at 0.79 Å and O at 1.47 Å beneath it as cut"]}, "method": {"name": "r²SCAN+U (U = 2.5 eV on Fe) on a slab", "program": "dft"}, "notes": ["The cut isn't flat, but goes round some atoms.", "The cut breaks 5.7 Fe–O (2.00 Å) and 2.9 Fe–F (1.94 Å) bonds per nm², for the two new faces together.", "The slab's two sides differ, so its energy and stress are their means, and any pair of numbers is in the order of the terminations.", "With a U, the d or f electrons at a face may have several states, and no other was sought.", "The slab is bare and stoichiometric. A learned potential (PET-OMat) chose its cut.", "The remaining notes are on the crystal's structure and ground state.", "In our tests on oxides, the gap in r²SCAN with a U missed measured ones by 0.5 eV on average, and was about as often too wide as too narrow.", "r²SCAN+U can choose the wrong magnetic order, or give one to a crystal that really has none."], "caution": "Some of these results are doubtful; see the notes after them.", "values": {"mean_surface_energy_J_per_m2": null, "ionisation_energy_eV": null, "electron_affinity_eV": null}, "structure": {"cell": {"a": 7.344, "b": 7.092, "c": 7.334, "beta": 119.64}, "sites": [["Fe", "4c", 0.25, 0.25, 0], ["S", "4e", 0, 0.1351, 0.25], ["O", "8f", 0.0975, 0.259, 0.1618], ["O", "8f", 0.1616, 0.0173, 0.4186], ["F", "4e", 0, 0.6665, 0.25]], "relaxed_in": "r²SCAN+U (U = 2.5 eV on Fe)", "starting_structure": "a calculated one from the Materials Project", "slab": {"atoms": 140, "thickness_A": 23.7, "surface_cell": {"a": 7.33, "b": 10.21, "gamma": 110.8}}}, "ground_state": {"method": "r²SCAN+U", "program": "dft", "energy_above_hull_meV_per_atom": 0, "magnetic_order": "antiferromagnetic"}, "notes_on_the_results": {"notes": ["As cut, the slab has an electric field inside, from a polar cut or from charge that passes between its sides, and it wasn't relaxed. Another termination of this face needn't have one. Such a field tilts a slab's levels, and makes its energy depend on its thickness. So its figures are unreliable, and none is given as a value."], "on_the_method": {"known_error": "None applies, since it gives no value."}}, "run_times": {"this_property": ["The learned potential PET-OMat, first guess at the structure, which DFT may not use (28 atoms): 14 s on 4 vCPUs (AMD EPYC).", "The learned potential PET-OMat, screening and relaxations of candidate slabs, 5 runs: from 2.6 min (at most 96 atoms, 1 face) to 13 min (at most 200 atoms, 5 faces) on 16 vCPUs (AMD EPYC), summing to 36 min.", "r²SCAN+U relaxation in a fixed cell, 6 runs (spin-polarised, cell with vacuum): from 58 s (56 atoms, 9 k-points, 5 steps) to 3.2 min (140 atoms, 6 k-points, 6 steps) on 16 vCPUs (AMD EPYC), summing to 12 min.", "r²SCAN+U single point, 14 runs (spin-polarised): from 9 s (28 atoms, 36 k-points) to 5.0 min (140 atoms, 6 k-points, cell with vacuum) on 16 vCPUs (AMD EPYC), summing to 13 min.", "r²SCAN+U single point with band energies, 4 runs (spin-polarised): from 11 s (28 atoms, 3×3×3 k-mesh, bands at 1 k-point) to 4.0 min (140 atoms, 6 k-points, bands at 17 k-points, cell with vacuum) on 16 vCPUs (AMD EPYC), summing to 8.5 min.", "HSE06 single point with band energies (28 atoms, 3×3×3 k-mesh, bands at 5 k-points, spin-polarised): 66 s on 16 vCPUs (AMD EPYC).", "HSE06 single point, 3 runs (4 k-points, spin-polarised, cell with vacuum): from 1.9 min (56 atoms) to 4.4 min (84 atoms) on 16 vCPUs (AMD EPYC), summing to 8.5 min.", "Together these used 21 vCPU-hours.", "These runs were for 4 cuts of its faces together."]}}